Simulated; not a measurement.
{"formula": "K2PtCl4", "space_group": "P4/mmm", "property": "barrier to an ion's migration", "of": {"ion": "Cl", "charge": -1, "mechanism": "vacancy", "path": "the easiest"}, "method": {"name": "r²SCAN+rVV10 in a supercell, on paths from nudged elastic bands in the learned potential PET-MAD", "program": "The DFT code, with UPET 0.3.1 and ASE 3.30 for the paths", "known_error": "For halide vacancies in seven simple salts in our tests, plain r²SCAN missed measured barriers by about 0.15 eV on average, and made the fluorides' too low."}, "notes": ["The barrier is the least energy, above the lowest form of one isolated vacancy, at which the hops that were found join into an endless path. The energy to make the vacancy, its binding to other defects, and zero-point motion are left out.", "The supercell has 56 atoms and repeats every 12.7 Å, with the crystal's lattice held. The vacancy is made by removing Cl⁻, against a uniform background charge, so no polaron goes with it.", "The potential's own figures and the hops' lengths come from structures that the learned potential PET-MAD relaxed and DFT didn't. The potential was trained on r²SCAN, and has no notion of charge.", "The search follows a limited number of forms and hops, and can miss a lower path.", "Fixed settings of the search for hops, unless a run says otherwise: BFGS relaxes the defect's forms to 0.015 eV/Å or for 150 steps, whichever comes first. Each hop is first relaxed halfway along, in up to 5 of the roomiest ways past the atoms in between. Only hops that may bear on a barrier, and a few more, get a band, by one of those ways. Another way gets one only if its middle lies below that band's top, so a lower way can be missed. A band starts with 5 to 9 images between its ends, and has springs of 1 eV/Å² and the improved tangent. FIRE moves it to 0.3 eV/Å or for 25 steps, and then, with its top image climbing and looser limits for the others, to 0.04 eV/Å or for 80 steps. A band that passes a resting place is split there. A top image that hasn't settled is then moved on its own, by BFGS. A hop is given up if its ends relax to other places, if over 0.12 eV/Å is left on its top image, or if an atom jumps over 2.2 Å between images. In a larger cell BFGS relaxes each form and saddle to 0.01 eV/Å or for 110 steps, with a saddle kept from moving along its unstable mode, or along its band if none is found. It counts as lost there if its fastest atom's distance to one of its 4 nearest neighbours changes by over 0.3 Å. Any band still running 120 minutes into the search is stopped, and so is any relaxation at 180 minutes.", "Fixed settings of the denser bands in PET-MAD: up to 12 hops that still have no saddle, and may decide the easiest path or the barrier that was asked for, get such bands from two starts, and keep the lower. Those have 7 to 35 images between their ends, whatever number the run has set, and springs of 5 eV/Å². FIRE moves them whole for up to 250 steps, and only then do their top images climb, by BFGS. They are given up 220 minutes into the search, and in this potential the search's other two limits on time are 180 minutes longer than usual.", "Fixed settings of DFT's correction of a hop: it takes up to 10 quasi-Newton steps, which start from the potential's force constants and move no atom over 0.2 Å. They end once the next is predicted to change the energy by under 0.02 eV, or 0.06 after the last that is allowed, and that change is added. A saddle whose first forces reach 0.15 eV/Å (rms) is also tested by a step off it, if any step is left.", "The values leave out spin–orbit coupling.", "The remaining notes are on the crystal's structure and ground state.", "In our tests on compounds of Rh, Ir, Pd, Pt or Au with oxygen or a halogen, the gap in r²SCAN+rVV10 was typically 30 to 50% narrower than HSE06's, which may itself be too wide.", "With spin–orbit coupling a gap in r²SCAN+rVV10 is usually too narrow, so it needn't be nearer the real one than the gap without."], "caution": "Some of these results are doubtful; see the notes after them.", "structure": {"cell": {"a": 6.958, "c": 4.045}, "sites": [["K", "2e", 0, 0.5, 0.5], ["Pt", "1a", 0, 0, 0], ["Cl", "4j", 0.2351, 0.2351, 0]], "relaxed_in": "r²SCAN+rVV10", "starting_structure": "a measured one from the Crystallography Open Database"}, "values": {"barrier_eV": 0.55, "path_crosses_the_crystal": "along c", "hops_calculated_in_DFT": [{"between": "the split vacancy and the plain vacancy", "atoms_move_in_step": false, "atoms_move_by_Å": [4.63, 2.06], "saddle_above_the_lowest_form_eV": 0.55}, {"between": "the split vacancy and the plain vacancy", "length_Å": 2.06, "saddle_above_the_lowest_form_eV": 0.55}], "energy_above_the_lowest_form_eV": {"the form that turned up along a path": 0.0, "the split vacancy": 0.04, "the plain vacancy": 0.55}, "by_the_learned_potential_alone": {"barrier_without_size_correction_eV": 0.31, "energies_along_the_limiting_hop_without_size_correction_eV": [0.02, 0.05, 0.25, 0.36, 0.32, 0.31, 0.28], "limiting_hop_bows_by_Å": 0.1}}, "ground_state": {"method": "r²SCAN+rVV10", "program": "dft", "energy_above_hull_meV_per_atom": 16, "magnetic_order": "none"}, "notes_on_the_results": {"notes": ["As the potential relaxes it in this supercell, without DFT, the vacancy can rest in several forms. The lowest turned up only along one of the paths, and is split, with one Cl between two empty sites that lie 4.63 Å apart (that Cl has 1 Pt at 2.30 Å, 1 more Pt at 2.78 Å and 4 K at 3.38 Å). Another, which is 0.02 eV higher, is split, with one Cl between two empty sites that lie 4.04 Å apart (that Cl has 2 Pt at 2.39 Å and 2 K at 3.05 Å). Another, which is 0.26 eV higher, is on a single site.", "The potential, which knows no charge, moves atoms of another element by over 0.7 Å, so DFT also started the charged vacancy without that move. The two starts ended differently. At its last step, settled or not, the one without the move lay 0.55 eV above the lowest form in r²SCAN+rVV10.", "The limiting hop runs uphill nearly all the way, so the barrier is the vacancy's own energy at its upper end, from which it has next to no barrier against falling back. For the vacancy, DFT's energy is that of a structure which the potential relaxed and DFT didn't, since DFT's forces on it were already small.", "The barrier isn't corrected for the strain between the defect and its periodic copies, which is often worth 0.1 eV. The potential's correction, from a cell of 224 atoms (19.7 Å), wasn't applied, since the potential misses r²SCAN+rVV10's energy for a form or saddle here by over 0.2 eV. The potential's own barrier is about the same in both cells, at 0.31 and 0.33 eV.", "Where the potential has the limiting hop's saddle, the moving Cl has 1 Pt at 2.31 Å and 2 K at 3.07 Å (of the other atoms the nearest is Cl, at 3.30 Å). It starts from between two sites, and on the one that it reaches, its nearest Pt in the perfect crystal is 1 at 2.31 Å. If its nearest Pt at the saddle had stayed where it is in the perfect crystal, it would be 2.47 Å away.", "On the potential's vacancy and saddle, r²SCAN+rVV10 found forces of 0.10 eV/Å (rms). Relaxing the saddle in r²SCAN+rVV10 moved atoms by up to 0.14 Å. That took 1 step for the saddle.", "Of 16 candidate hops, the potential has a finished band for 12. The search dropped 1 of the 16 beforehand, for lying over about 8 eV halfway or for sliding to another resting place. With no correction for the cell's size, it has the limiting hop's top at 0.36 eV. The lowest hops that this calculation left to the potential are one from the plain vacancy to the plain vacancy, of 4.63 Å along ⟨110⟩, with its top at 0.29 eV; one from the plain vacancy to the plain vacancy, of 3.27 Å along a, at 0.81 eV; one from the split vacancy to the split vacancy, in which 3 atoms move, but not in step, by 3.27, 2.06 and 2.06 Å, at 0.81 eV. Those with no finished band include one from the split vacancy to the split vacancy, in which 3 atoms move, by 3.69, 2.06 and 2.06 Å, whose roughly relaxed middle lies at 1.90 eV.", "Joining hops into one network in all three directions takes 2.14 eV, by a calculation that rests partly on structures which only the potential PET-OMat relaxed.", "To the potential this lattice is squeezed, with a mean pressure of 0.5 GPa, which can shift its own values.", "In the supercell the potential has 0.31 eV for the saddle that limits its own easiest path, and on the same structures, with no atom moved, a second potential, PET-OMat, has 0.33 eV."]}, "run_times": {"this_property": ["The learned potential PET-MAD, relaxations and nudged elastic bands for a vacancy's hops, then single points of the smaller cell in PET-OMat (55 atoms, at least 12 paths, minima and saddles relaxed again with 223 atoms): 31 min on 16 vCPUs (AMD EPYC).", "The learned potential PET-MAD, finite-difference Hessian to precondition DFT's steps, 6 runs (55 atoms): 29 to 68 s each on 4 vCPUs, summing to 5.2 min.", "r²SCAN+rVV10 single point, 2 runs (55 atoms, 1 k-point, charged cell): 24 to 87 s each on 4 vCPUs (Intel Xeon).", "r²SCAN+rVV10 single point, 11 runs (55 atoms, 1 k-point, charged cell): 23 to 56 s each on 4 vCPUs, summing to 5.9 min.", "Together these used 9.1 vCPU-hours."]}}